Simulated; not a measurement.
{"formula": "BiMn2O2(AsO4)", "space_group": "Pnma", "property": "phonon spectrum", "method": {"name": "harmonic phonons by finite displacements in r²SCAN+U", "program": "Our DFT code for the forces and phonopy 4.13 for the interpolation, with our own scripts for the force constants and sums", "known_error": "In our tests of r²SCAN, 11 of 136 crystals with a measured structure had an imaginary mode, and in 7 crystals whose lowest mode was at 20i to 73i cm⁻¹, VASP's lay within 9 cm⁻¹ of it."}, "notes": ["The force constants are from frozen waves at 8 distinct wavevectors, on a superlattice that is at least 11 Å across.", "The LO–TO splitting is from Born charges and ε∞ found by perturbation theory in our DFT code with PBEsol+U, on the crystal as relaxed in PBEsol+U, with a U of 3.9 eV on Mn, so the longitudinal modes and the highest frequency are less sure than the rest.", "The zone's boundary is listed only where a wave doubles the cell.", "The dispersion's lines are in the reciprocal axes of the conventional cell, and run from Γ up to the wave that doubles the primitive cell. A point with * is interpolated, which is least sure for the lowest branches, and can make a real mode imaginary. At ζ = 0 the longitudinal modes have their shift for that direction. Only the lowest and the highest modes are listed, and … stands for the rest.", "A negative frequency is an imaginary one.", "Wavevectors q are in the reciprocal axes of the conventional cell.", "The vibrations are calculated without spin–orbit coupling, which can shift them with such heavy atoms.", "The remaining notes are on the crystal's structure and ground state.", "In our tests on oxides, the gap in r²SCAN with a U missed measured ones by 0.5 eV on average, and was about as often too wide as too narrow.", "With spin–orbit coupling a gap in r²SCAN+U is usually too narrow, so it needn't be nearer the real one than the gap without.", "r²SCAN+U can choose the wrong magnetic order, or give one to a crystal that really has none."], "caution": "Some of these results are doubtful; see the notes after them.", "structure": {"cell": {"a": 12.355, "b": 5.5, "c": 8.226}, "sites": [["Bi", "4c", 0.0911, 0.25, 0.0165], ["Mn", "4c", 0.3984, 0.25, 0.1929], ["Mn", "4c", 0.4084, 0.25, 0.7926], ["As", "4c", 0.1975, 0.25, 0.4659], ["O", "4c", 0.2373, 0.25, 0.2694], ["O", "4c", 0.306, 0.25, 0.5881], ["O", "8d", 0.0074, 0.5041, 0.8349], ["O", "8d", 0.1212, 0.503, 0.4923]], "relaxed_in": "r²SCAN+U (U = 1.7 eV on Mn)", "starting_structure": "a calculated one from the Materials Cloud three-dimensional crystals database, as copied in the data set Massive Atomic Diversity"}, "values": {"has_imaginary_modes": true, "most_imaginary_frequency_cm-1": -37, "most_imaginary_at": "Γ", "highest_frequency_cm-1": 900, "optical_frequencies_at_gamma_cm-1": [-37, -12, 37, 55, 58, 59, 65, 67, 69, 74, 75, 86, 89, 92, 104, 106, 110, 112, 112, 115, 116, 117, 119, 119, 122, 126, 130, 134, 135, 142, 145, 149, 151, 151, 152, 161, 167, 175, 177, 186, 195, 201, 203, 208, 217, 218, 219, 229, 231, 240, 241, 250, 252, 261, 263, 265, 265, 266, 271, 302, 304, 310, 326, 328, 329, 335, 337, 337, 339, 347, 349, 353, 354, 356, 356, 358, 363, 372, 372, 383, 390, 394, 396, 397, 397, 400, 430, 444, 444, 455, 479, 479, 482, 494, 505, 507, 509, 519, 521, 559, 562, 771, 771, 784, 784, 805, 809, 827, 832, 833, 833, 835, 839, 857, 859, 871, 900], "frequencies_at_zone_boundary_cm-1": {"q = (0, 0, 1/2)": [-23, -23, 30, 30, 45, 45, 60, 60, 63, 63, 73, 73, 78, 78, 85, 85, 91, 91, 94, 94, 110, 110, 110, 110, 120, 120, 122, 122, 126, 126, 132, 132, 146, 146, 159, 159, 164, 164, 170, 170, 185, 185, 190, 190, 200, 200, 213, 213, 218, 218, 222, 222, 232, 232, 257, 257, 260, 260, 265, 265, 270, 270, 307, 307, 324, 324, 328, 328, 340, 340, 343, 343, 346, 346, 352, 352, 355, 355, 358, 358, 382, 382, 387, 387, 391, 391, 400, 400, 423, 423, 450, 450, 470, 470, 493, 493, 504, 504, 512, 512, 520, 520, 561, 561, 771, 771, 784, 784, 824, 824, 827, 827, 835, 835, 837, 837, 872, 872, 878, 878], "q = (1/2, 0, 0)": [-20, -20, 30, 30, 31, 31, 51, 51, 57, 57, 66, 66, 77, 77, 89, 89, 101, 101, 103, 103, 112, 112, 118, 118, 120, 120, 123, 123, 130, 130, 132, 132, 138, 138, 141, 141, 160, 160, 169, 169, 178, 178, 189, 189, 208, 208, 214, 214, 225, 225, 229, 229, 235, 235, 258, 258, 258, 258, 264, 264, 269, 269, 303, 303, 318, 318, 330, 330, 334, 334, 339, 339, 350, 350, 353, 353, 354, 354, 361, 361, 372, 372, 391, 391, 396, 396, 399, 399, 435, 435, 444, 444, 467, 467, 488, 488, 508, 508, 510, 510, 520, 520, 562, 562, 771, 771, 784, 784, 807, 807, 832, 832, 834, 834, 838, 838, 858, 858, 899, 899], "q = (1/2, 0, 1/2)": [-13, -13, 26, 26, 44, 44, 65, 65, 66, 66, 70, 70, 71, 71, 91, 91, 94, 94, 99, 99, 109, 109, 111, 111, 114, 114, 117, 117, 122, 122, 139, 139, 142, 142, 161, 161, 164, 164, 178, 178, 179, 179, 185, 185, 206, 206, 215, 215, 215, 215, 221, 221, 236, 236, 256, 256, 258, 258, 265, 265, 271, 271, 307, 307, 327, 327, 328, 328, 340, 340, 343, 343, 343, 343, 354, 354, 356, 356, 357, 357, 377, 377, 389, 389, 390, 390, 402, 402, 423, 423, 450, 450, 469, 469, 497, 497, 499, 499, 511, 511, 521, 521, 561, 561, 771, 771, 784, 784, 824, 824, 827, 827, 834, 834, 837, 837, 872, 872, 878, 878], "q = (0, 1/2, 0)": [51, 51, 57, 57, 59, 59, 62, 62, 74, 74, 86, 86, 93, 93, 93, 93, 99, 99, 101, 101, 115, 115, 121, 121, 129, 129, 130, 130, 138, 138, 143, 143, 163, 163, 171, 171, 180, 180, 182, 182, 194, 194, 199, 199, 205, 205, 209, 209, 217, 217, 225, 225, 242, 242, 250, 250, 255, 255, 268, 268, 313, 313, 321, 321, 323, 323, 326, 326, 345, 345, 356, 356, 356, 356, 364, 364, 379, 379, 387, 387, 402, 402, 403, 403, 412, 412, 421, 421, 453, 453, 453, 453, 463, 463, 467, 467, 485, 485, 487, 487, 516, 516, 520, 520, 788, 788, 792, 792, 824, 824, 824, 824, 845, 845, 851, 851, 861, 861, 868, 868], "q = (1/2, 1/2, 1/2)": [52, 52, 52, 52, 62, 62, 62, 62, 79, 79, 79, 79, 92, 92, 92, 92, 104, 104, 104, 104, 115, 115, 115, 115, 130, 130, 130, 130, 148, 148, 148, 148, 168, 168, 168, 168, 178, 178, 178, 178, 196, 196, 196, 196, 209, 209, 209, 209, 225, 225, 225, 225, 246, 246, 246, 246, 253, 253, 253, 253, 318, 318, 318, 318, 330, 330, 330, 330, 353, 353, 353, 353, 367, 367, 367, 367, 383, 383, 383, 383, 400, 400, 400, 400, 408, 408, 408, 408, 451, 451, 451, 451, 465, 465, 465, 465, 489, 489, 489, 489, 516, 516, 516, 516, 791, 791, 791, 791, 820, 820, 820, 820, 845, 845, 845, 845, 870, 870, 870, 870], "q = (1/2, 1/2, 0)": [52, 52, 52, 52, 60, 60, 60, 60, 76, 76, 76, 76, 91, 91, 91, 91, 106, 106, 106, 106, 120, 120, 120, 120, 130, 130, 130, 130, 138, 138, 138, 138, 171, 171, 171, 171, 177, 177, 177, 177, 197, 197, 197, 197, 209, 209, 209, 209, 217, 217, 217, 217, 248, 248, 248, 248, 260, 260, 260, 260, 319, 319, 319, 319, 322, 322, 322, 322, 350, 350, 350, 350, 360, 360, 360, 360, 383, 383, 383, 383, 402, 402, 402, 402, 417, 417, 417, 417, 453, 453, 453, 453, 466, 466, 466, 466, 486, 486, 486, 486, 518, 518, 518, 518, 789, 789, 789, 789, 824, 824, 824, 824, 847, 847, 847, 847, 866, 866, 866, 866], "q = (0, 1/2, 1/2)": [55, 55, 56, 56, 59, 59, 67, 67, 75, 75, 82, 82, 88, 88, 93, 93, 106, 106, 106, 106, 110, 110, 114, 114, 122, 122, 130, 130, 146, 146, 161, 161, 162, 162, 168, 168, 175, 175, 182, 182, 190, 190, 200, 200, 210, 210, 211, 211, 224, 224, 225, 225, 240, 240, 251, 251, 252, 252, 255, 255, 314, 314, 322, 322, 330, 330, 335, 335, 346, 346, 359, 359, 364, 364, 369, 369, 382, 382, 383, 383, 395, 395, 403, 403, 407, 407, 409, 409, 449, 449, 453, 453, 465, 465, 466, 466, 488, 488, 490, 490, 514, 514, 519, 519, 789, 789, 793, 793, 820, 820, 820, 820, 843, 843, 850, 850, 866, 866, 872, 872]}, "dispersion_cm-1": {"(ζ, 0, 0)": {"ζ = 0": [-37, -12, 0, 0, 0, 37, 55, 59, 59, 65, 67, 69, 74, 75, 86, 89, 100, "…", 839, 857, 859, 897, 900], "ζ = 1/4*": [-31, -14, 14, 15, 28, 36, 47, 55, 59, 64, 65, 72, 74, 75, 87, "…", 839, 857, 858, 898, 900], "ζ = 1/2": [-20, -20, 30, 30, 31, 31, 51, 51, 57, 57, 66, 66, 77, 77, 89, 89, 101, 101, 103, 103, 112, 112, 118, 118, 120, 120, 123, 123, 130, 130, "…", 832, 832, 834, 834, 838, 838, 858, 858, 899, 899]}, "(0, ζ, 0)": {"ζ = 0": [-18, -12, 0, 0, 0, 37, 55, 58, 59, 67, 69, 74, 75, 78, 86, 89, 92, "…", 839, 857, 859, 871, 900], "ζ = 1/4*": [26, 36, 46, 52, 56, 59, 66, 68, 72, 77, 86, 88, 89, 90, 95, "…", 847, 858, 858, 867, 887], "ζ = 1/2": [51, 51, 57, 57, 59, 59, 62, 62, 73, 73, 86, 86, 93, 93, 93, 93, 99, 99, 101, 101, 115, 115, 121, 121, 129, 129, 130, 130, 138, 138, "…", 824, 824, 845, 845, 851, 851, 861, 861, 868, 868]}, "(0, 0, ζ)": {"ζ = 0": [-37, -12, 0, 0, 0, 37, 55, 58, 59, 65, 67, 71, 74, 75, 86, 91, 92, "…", 839, 859, 871, 876, 900], "ζ = 1/4*": [-32, -11, 23, 26, 27, 50, 50, 59, 59, 65, 66, 67, 75, 83, 86, "…", 838, 863, 872, 875, 892], "ζ = 1/2": [-23, -23, 30, 30, 45, 45, 60, 60, 63, 63, 73, 73, 78, 78, 85, 85, 91, 91, 94, 94, 110, 110, 110, 110, 120, 120, 122, 122, 126, 126, 132, 132, "…", 827, 827, 835, 835, 837, 837, 872, 872, 878, 878]}}, "density_of_states": {"bin_width_cm-1": 50, "percent_of_modes": [3, 11, 14, 9, 9, 5, 9, 11, 5, 7, 3, 1, 0, 0, 0, 3, 7, 3], "percent_imaginary": 0.2}, "mean_frequency_cm-1": null, "zero_point_energy_meV_per_atom": null, "vibrational_entropy_J_per_K_mol_atoms": null, "isochoric_heat_capacity_J_per_K_mol_atoms": null}, "ground_state": {"method": "r²SCAN+U", "program": "our DFT code", "energy_above_hull_meV_per_atom": 4, "magnetic_order": "antiferromagnetic"}, "notes_on_the_results": {"notes": ["There are imaginary modes at 4 of the 8 wavevectors that were calculated. The lowest calculated mode is 37i cm⁻¹ at Γ. It has 91% of its kinetic energy on O. O moves furthest. So the crystal would distort at 0 K, unless zero-point motion prevents it. Heat can make such a structure stable, which harmonic phonons can't show.", "The optical frequencies at Γ are without the shift of the longitudinal modes, which takes none above the highest.", "The sums over the modes don't count as values, since they need every mode to be real. With every imaginary mode, which is 0.2% of all, taken as a real one of the same size, the sums over the zone give a mean frequency of 332 cm⁻¹, a zero-point energy of 61.7 meV per atom, and at 298 K an entropy of 23.6 and a heat capacity of 19.6 J/(K·mol of atoms). The lowest gap in the spectrum runs from 562 to 771 cm⁻¹.", "The forces are those of its calculated antiferromagnetic order at 0 K.", "The remaining notes are on the crystal's structure and ground state.", "The ground state's band edges weren't searched for again with spin–orbit coupling, so its gap with that may be too wide."]}, "run_times": {"this_property": ["Our DFT code, r²SCAN+U single point, 152 runs (spin-polarised): from 95 s (40 atoms, 64 k-points) to 16 min (80 atoms, 32 k-points) on 16 vCPUs, summing to 17 h.", "Our DFT code, PBEsol+U single point (40 atoms, 16 k-points, spin-polarised): 34 s on 4 vCPUs (AMD EPYC).", "Our DFT code, PBEsol+U single point (40 atoms, 105 k-points, spin-polarised): 32 s on 16 vCPUs (AMD EPYC).", "Our DFT code, PBEsol+U relaxation (40 atoms, 16 k-points, spin-polarised, 6 steps): 26 s on 16 vCPUs (AMD EPYC).", "Our DFT code, PBEsol+U single point with band energies, 2 runs (40 atoms, 105 k-points, spin-polarised): 52 s (bands at 32 k-points) and 59 s (bands at 73 k-points) on 16 vCPUs (AMD EPYC).", "Our DFT code, PBEsol+U DFPT permittivity and Born charges with their ground state (40 atoms, 36 k-points, further k-points of its own for the field's response, spin-polarised): 6.9 min on 16 vCPUs (Intel Xeon).", "phonopy, phonon spectrum and thermal properties from given force constants (40 atoms): 11 s on 4 vCPUs (AMD EPYC).", "phonopy, phonon density of states from given force constants (40 atoms): 4 s on 4 vCPUs (AMD EPYC).", "phonopy, phonon dispersion from given force constants (40 atoms): 3 s on 4 vCPUs (AMD EPYC).", "Together these used 276 vCPU-hours."]}}